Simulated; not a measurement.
{"material": "amorphous ErScO₃ on GaN", "family": "amorphous insulators on GaN and silicon carbide", "design": {"channel": "GaN", "host": "Sc", "guest": "Er", "share": 0.5, "nitrogen": 0}, "what": "band alignment of amorphous ErScO₃ on GaN(0001)", "method": "The line-up is the mean of 10 stacks in r²SCAN, and the insulator's edges are the median of 6 vibrating cells in dielectric-dependent PBE0. All were quenched with the learned potential PET-MAD. The channel's edges are HSE06's, with spin–orbit coupling. The code is our DFT code, but for the channel's lattice and spin–orbit shift and the permittivity, which are VASP's. The interfaces are abrupt, with no interlayer. A stack has a gap if r²SCAN gives it over 0.3 eV at its one k-point. The others are averaged in, and the barriers are unsound if they are the majority. The optical permittivity is from r²SCAN in VASP.", "check_against_measurements": {"summary": "Barriers for holes were compared with 18 photoemission values from three groups, mostly of simple oxides on GaN. A change of insulator within one group's values was 0.63 eV off, against 1.03 eV for predicting no change, but among the metal oxides alone it was hardly better than predicting no change. Barriers for electrons failed the same check (1.6 eV off, no better than no change), and oxynitrides, the interface's own dipole and the other properties are unchecked.", "properties": {"barrier for holes": {"bar": "missed, with an error in a change of 0.63 eV, where 0.5 was allowed and predicting no change gives 1.03", "least_change_taken_as_resolved": "0.65 eV"}}, "failed": {"barrier for electrons": "an error in a change of 1.63 eV, against a bar of 0.50 and 1.60 for predicting no change"}}, "known_limit": "Against 12 measured cases on GaN and SiC, ten of this method's conduction edges were within about 0.8 eV, as often high as low. MgO's was about 3 eV too low, and that of an oxide of Al and Ti 1.5 eV too high. So a change in the barrier for electrons between insulators was no better than predicting none. Where our DFT code holds a lanthanide's 4f shell in the core, it uses pslibrary's PAW files with an added f projector. That projector was set by agreement with VASP, so a repeat in VASP isn't wholly independent.", "caveats": ["The learned potential treated Er as Y. DFT has Er with its 4f shell in the core, so the edges leave out any 4f levels.", "By our own rule, a cell is partly crystallised if its cations' strongest Bragg peak is over half a perfect crystal's. Glassy ones have 0.15 to 0.4 of it, and some lie between.", "The hybrid's gaps of these glasses can miss those of real films by about 2 eV either way. Silica's is 9.9 eV against a measured 8.9 (Afanas'ev and Stesmans, 2000), and MgO's barriers on GaN are 2.3 eV for holes and 0.1 for electrons, against a measured 1.2 and 2.8 (Supardan and colleagues, 2019)."], "percent_of_stacks_with_a_gap": 100.0, "channel_gap_ev": 3.154, "values": {"electron_barrier_ev": 1.362, "hole_barrier_ev": 1.152, "insulator_gap_ev": 5.668, "density_g_cm3": 6.274, "optical_permittivity": 3.896}, "standard_errors_of_sampling": {"electron_barrier_ev": 0.126, "hole_barrier_ev": 0.101, "insulator_gap_ev": 0.12, "density_g_cm3": 0.08, "optical_permittivity": 0.037}, "partly_crystallised_but_counted_with_the_rest": {"stacks": "1 of 10", "cells_of_the_glass": "1 of 6"}, "definitions": "The barrier for holes is the channel's valence edge less the insulator's, and that for electrons is the insulator's conduction edge less the channel's. By our own rule, the glass's valence edge passes over one filled level for every 20 anions, which in oxides usually puts it 0.2 to 0.7 eV under the highest, and with nitrogen can put it further. Its conduction edge passes over up to as many empty levels that are spread over fewer than ten atoms.", "run_times": ["r²SCAN and HSE06 on the channel's crystal in our DFT code (4 atoms): 11 s on 16 vCPUs (Intel Xeon).", "melt, quench and vibrations of the glass with PET-MAD, 6 runs (100 atoms): 2,528 to 2,619 s each on 4 vCPUs (AMD EPYC).", "r²SCAN relaxation of the glass in our DFT code, 6 runs (100 atoms): 196 to 622 s each on 16 vCPUs (Intel Xeon).", "levels of the glass in our DFT code, once with HSE06 and twice with dielectric-dependent PBE0, 6 runs (100 atoms): 238 to 430 s each on 16 vCPUs (AMD EPYC, Intel Xeon).", "melt and quench of the insulator on the channel with PET-MAD, 10 runs (282 atoms): 744 to 2,513 s each on 16 vCPUs (AMD EPYC, Intel Xeon).", "r²SCAN relaxation of the stack in our DFT code, 10 runs (372 atoms): 472 to 1,473 s each on 16 vCPUs (AMD EPYC, Intel Xeon)."]}